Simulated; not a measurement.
{"formula": "ScZr2Rh", "space_group": "I4/mmm", "property": "relaxed structure and formation energy", "method": {"name": "r²SCAN", "program": "dft", "known_error": "On alloys and other crystals with few anions or none in our tests, it missed measured formation enthalpies by 0.05 eV per atom and volumes by 1.5% on average. Its competing phases and elements may have used any of our builds. Put on one zero, their energies agreed within 0.13 meV per atom in nine of ten, but about one magnetic run in fifty ended in another state."}, "notes": ["A learned potential took the relaxation's first steps, and DFT finished it. No distortion of lower symmetry was looked for, except any that an order of spins or orbitals brings, so the crystal may be unstable against one.", "The hull is built from a list of measured and predicted phases of these elements, in the same method. Most of those were relaxed by a learned potential and then loosely by DFT, which in a few left the potential's cell as it was.", "In our tests the cohesive energies of 22 transition metals missed by 0.4 eV per atom on average, and a compound carries its elements' errors in proportion.", "The states at the Fermi level are averaged over about 0.1 eV.", "A label such as Zr1 counts that element's sites, in the structure's order.", "The formation energy is relative to hcp Sc (ferromagnetic in r²SCAN, unlike the real metal; the moments lower that metal by about 40 meV per Sc atom), ω-Zr (lower in r²SCAN than its usual form) and fcc Rh.", "Our list of phases has no other structure of this formula, so none was compared."], "values": {"formation_energy_eV_per_atom": -0.441, "energy_above_hull_meV_per_atom": 96, "cohesive_energy_eV_per_atom": 5.65, "band_gap_eV": 0.0, "states_at_fermi_level_per_eV_per_atom": 1.17, "unenhanced_sommerfeld_coefficient_mJ_per_K2_per_mol_of_atoms": 2.75, "density_g_per_cm3": 6.8, "volume_Å3_per_atom": 20.16, "magnetic_order": "none", "dimensions_of_bonding": 3, "is_polar": false, "nearest_neighbours_Å": {"Sc–Rh": 2.8, "Zr–Rh": 2.84, "Zr–Zr": 3.13}, "neighbours": {"Sc": "4 Rh at 2.80 Å and 9 Zr (1 at 3.17, 4 at 3.18 and 4 at 3.29 Å)", "Zr1": "8 Zr (4 at 3.13 and 4 at 3.29 Å) and 4 Sc at 3.18 Å", "Zr2": "4 Rh at 2.84 Å, 4 Zr at 3.13 Å and 5 Sc (1 at 3.17 and 4 at 3.29 Å)", "Rh": "4 Sc at 2.80 Å, 4 Zr at 2.84 Å and 4 Rh at 3.29 Å"}, "lowest_mixture_of_other_formulas": [{"formula": "ScRh", "space_group": "Pm-3m", "share_of_atoms": 0.5, "formation_energy_eV_per_atom": -1.075, "structure_is_from": "the Materials Project"}, {"formula": "Zr", "share_of_atoms": 0.5}], "energy_above_that_mixture_meV_per_atom": 96}, "structure": {"cell": {"a": 4.655, "c": 14.889}, "sites": [["Sc", "4e", 0, 0, 0.146], ["Zr", "4c", 0, 0.5, 0], ["Zr", "4e", 0, 0, 0.3591], ["Rh", "4d", 0, 0.5, 0.25]], "relaxed_in": "r²SCAN", "before_relaxation": {"source": "a calculated one from the Alexandria database", "space_group": "I4/mmm", "cell": {"a": 4.668, "c": 14.881}, "sites": [["Sc", "4e", 0, 0, 0.1452], ["Zr", "4c", 0, 0.5, 0], ["Zr", "4e", 0, 0, 0.3603], ["Rh", "4d", 0, 0.5, 0.25]]}}, "notes_on_the_results": {"notes": ["No lower state came from starting with parallel or opposed spins."]}, "run_times": {"relaxation_and_ground_state": ["The learned potential PET-MAD, first guess at the structure, which DFT may not use (8 atoms): 19 s on 4 vCPUs (AMD EPYC).", "r²SCAN single point, 19 runs: from 7 s (8 atoms, 243 k-points, light settings) to 60 s (16 atoms, 128 k-points, spin-polarised, light settings) on 4 vCPUs (Intel Xeon), summing to 7.6 min.", "r²SCAN single point, 2 runs (16 atoms, spin-polarised, light settings): 18 s (128 k-points) and 21 s (144 k-points) on 16 vCPUs (Intel Xeon).", "r²SCAN relaxation (8 atoms, 243 k-points, 5 steps): 26 s on 4 vCPUs (Intel Xeon).", "r²SCAN single point with band energies (8 atoms, 288 k-points, bands at 128 k-points): 24 s on 4 vCPUs (Intel Xeon).", "Together these used 46 vCPU-minutes."]}}